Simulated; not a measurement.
{"formula": "PmTbS3", "space_group": "Pnma", "property": "effective masses", "method": {"name": "r²SCAN without spin–orbit coupling or phonons, as the bare bands' conductivity masses, averaged over each edge's carriers at 300 K", "program": "Our DFT code and BoltzTraP2 26.3.1", "known_error": "We have no test with 4f electrons in the core, and in our tests against HSE06 with spin–orbit coupling, r²SCAN's mean masses were 8% off for the electrons of 12 semiconductors and 13% off for the holes of nine, which were mostly too light."}, "notes": ["A carrier's mass is the harmonic mean over directions.", "The distance to the next band is the least at one k-point, among the states within 0.1 eV of the edge.", "Real 4f levels, which are left out, can lie within the gap, and then take the place of a band edge.", "The remaining notes are on the crystal's structure and ground state.", "Pm and Tb are calculated as trivalent, with their 4f electrons held in the core, so those moments and levels are left out. Their PAW files are pslibrary's, regenerated with an added f projector that was set by agreement with VASP."], "values": {"electron_mass_mₑ": 0.4, "electron_masses_by_direction_mₑ": {"along b": 0.38, "along c": 0.39, "along a": 0.43}, "electron_density_of_states_mass_mₑ": 0.39, "effective_density_of_conduction_states_at_300_K_per_cm3": 6.1e+18, "conduction_bottom_at": "Γ", "distance_to_the_next_conduction_band_eV": 0.62, "hole_mass_mₑ": 0.92, "hole_masses_by_direction_mₑ": {"along a": 0.74, "along c": 1.0, "along b": 1.0}, "hole_density_of_states_mass_mₑ": 2.1, "effective_density_of_valence_states_at_300_K_per_cm3": 7.9e+19, "valence_top_at": "Γ", "distance_to_the_next_valence_band_eV": 0.0}, "structure": {"cell": {"a": 7.389, "b": 3.974, "c": 15.383}, "sites": [["Pm", "4c", 0.1431, 0.25, 0.2022], ["Tb", "4c", 0.2675, 0.25, 0.9566], ["S", "4c", 0.0112, 0.25, 0.394], ["S", "4c", 0.1491, 0.25, 0.7834], ["S", "4c", 0.3749, 0.25, 0.5641]], "relaxed_in": "r²SCAN", "starting_structure": "a calculated one from the Alexandria database"}, "ground_state": {"method": "r²SCAN", "program": "our DFT code", "energy_above_hull_meV_per_atom": 0, "magnetic_order_without_4f_moments": "none"}, "notes_on_the_results": {"notes": ["The remaining notes are on the crystal's structure and ground state.", "At its size, the gap in r²SCAN is typically 20 to 40% too narrow, by our tests, and can be under half the real one."]}, "run_times": {"this_property": ["Our DFT code, r²SCAN single point with band energies, 6 runs (20 atoms, 24 k-points): from 13 s (bands at 32 k-points) to 68 s (bands at 320 k-points) on 16 vCPUs (Intel Xeon), summing to 3.3 min.", "BoltzTraP2, band interpolation and Boltzmann transport (20 atoms, 8 bands, 606 irreducible k-points): 12 s on 4 vCPUs (AMD EPYC).", "Together these used 54 vCPU-minutes."]}}